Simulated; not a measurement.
{"formula": "KCoO2", "space_group": "I-42d", "property": "Bader charges", "method": {"name": "r²SCAN+U (U = 2.3 eV on Co), with Bader's analysis of the density", "program": "our DFT code", "known_error": "In our tests on over 100 crystals, our DFT code's and VASP's mean charges of an element differed by 0.01 e in the median, and by about 0.3 e at most, in perchlorates, where our DFT code's match a calculation with all the electrons."}, "notes": ["A Bader charge is not an oxidation state: in a salt it's usually smaller, and in an alloy it also counts how the atoms share the space.", "Our own script averages the atoms' charges, and gives any maximum of the density on a bond between two like atoms of a non-metal or metalloid to those atoms.", "The remaining notes are on the crystal's structure and ground state.", "In our tests on oxides, the gap in r²SCAN with a U missed measured ones by 0.5 eV on average, and was about as often too wide as too narrow.", "r²SCAN+U can choose the wrong magnetic order, or give one to a crystal that really has none."], "caution": "The crystal's structure or ground state is in some doubt; see the notes after the results.", "values": {"mean_charges_e": {"K": 0.84, "Co": 1.6, "O": -1.22}, "mean_basin_volumes_Å3": {"K": 18.2, "Co": 9.9, "O": 15.5}}, "structure": {"cell": {"a": 5.784, "c": 7.062}, "sites": [["K", "4a", 0, 0, 0], ["Co", "4b", 0, 0, 0.5], ["O", "8d", 0.3716, 0.25, 0.125]], "relaxed_in": "r²SCAN+U (U = 2.3 eV on Co)", "starting_structure": "a calculated one from the Open Quantum Materials Database"}, "ground_state": {"method": "r²SCAN+U", "program": "our DFT code", "energy_above_hull_meV_per_atom": 18, "magnetic_order": "antiferromagnetic"}, "notes_on_the_results": {"notes": ["The remaining notes are on the crystal's structure and ground state.", "The crystal lies 18 meV per atom above another structure of this formula, a measured one (COD 1527585) in space group P4/nmm."]}, "run_times": {"this_property": ["Our DFT code, r²SCAN+U single point with Bader charges (8 atoms, 7×7×7 k-mesh, spin-polarised): 44 s on 4 vCPUs (AMD EPYC)."]}}